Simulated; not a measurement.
{"formula": "Ca2RhPt3Sn4", "space_group": "P-4m2", "property": "relaxed structure and formation energy", "method": {"name": "r²SCAN", "program": "our DFT code", "known_error": "On alloys and other crystals with few anions or none in our tests, it missed measured formation enthalpies by 0.05 eV per atom and volumes by 1.5% on average. Its competing phases and elements may have used any of our builds. Put on one zero, their energies agreed within 0.13 meV per atom in nine of ten, but about one magnetic run in fifty ended in another state."}, "notes": ["A learned potential took the relaxation's first steps, and DFT finished it. No distortion of lower symmetry was looked for, except any that an order of spins or orbitals brings, so the crystal may be unstable against one.", "The values with spin–orbit coupling rest on a further run, with no atom moved. All the others leave it out. In our tests on six compounds, our DFT code and VASP differed by 0.01 eV per atom on average in the coupling's effect on the formation energy.", "The hull is built from a list of measured and predicted phases of these elements, in the same method. Most of those were relaxed by a learned potential and then loosely by DFT, which in a few left the potential's cell as it was.", "In our tests the cohesive energies of 22 transition metals missed by 0.4 eV per atom on average, and a compound carries its elements' errors in proportion.", "The states at the Fermi level are averaged over about 0.1 eV.", "A label such as Pt1 counts that element's sites, in the structure's order.", "The formation energy is relative to fcc Ca, fcc Rh, fcc Pt and grey Sn.", "Our list of phases has no other structure of this formula, so none was compared.", "r²SCAN puts grey tin, the reference for Sn, about 0.1 eV per atom too far below white tin, the metal (against the real difference in Mehl et al., arXiv:2010.07168). So a metal's formation energy can be about 0.1 eV too high for each Sn atom, as our fit to measured intermetallics also finds, with a wide scatter. That changes its energy above the hull only where elemental Sn is a competing phase."], "structure": {"cell": {"a": 4.416, "c": 11.196}, "sites": [["Ca", "2g", 0, 0.5, 0.2462], ["Rh", "1a", 0, 0, 0], ["Pt", "1b", 0.5, 0.5, 0], ["Pt", "2g", 0, 0.5, 0.637], ["Sn", "1c", 0.5, 0.5, 0.5], ["Sn", "1d", 0, 0, 0.5], ["Sn", "2g", 0, 0.5, 0.8701]], "relaxed_in": "r²SCAN", "before_relaxation": {"source": "a calculated one from the Alexandria database", "space_group": "P-4m2", "cell": {"a": 4.381, "c": 11.59}, "sites": [["Ca", "2g", 0, 0.5, 0.2489], ["Rh", "1a", 0, 0, 0], ["Pt", "1b", 0.5, 0.5, 0], ["Pt", "2g", 0, 0.5, 0.6419], ["Sn", "1c", 0.5, 0.5, 0.5], ["Sn", "1d", 0, 0, 0.5], ["Sn", "2g", 0, 0.5, 0.8683]]}}, "values": {"formation_energy_eV_per_atom": -0.771, "energy_above_hull_meV_per_atom": 55, "cohesive_energy_eV_per_atom": 4.74, "band_gap_eV": 0.0, "states_at_fermi_level_per_eV_per_atom": 0.45, "unenhanced_sommerfeld_coefficient_mJ_per_K2_per_mol_of_atoms": 1.07, "density_g_per_cm3": 9.45, "volume_Å3_per_atom": 21.84, "magnetic_order": "none", "formation_energy_with_spin_orbit_eV_per_atom": -0.753, "band_gap_with_spin_orbit_eV": 0.0, "states_at_fermi_level_with_spin_orbit_per_eV_per_atom": 0.45, "dimensions_of_bonding": 3, "is_polar": false, "nearest_neighbours_Å": {"Pt–Sn": 2.61, "Rh–Sn": 2.64, "Ca–Sn": 3.38}, "neighbours": {"Ca": "8 Sn (4 at 3.38 and 4 at 3.60 Å), 6 Pt (4 at 3.39 and 2 at 3.53 Å) and 2 Rh at 3.53 Å [1 more Sn at 4.21 Å]", "Rh": "4 Sn at 2.64 Å, 4 Pt at 3.12 Å and 4 Ca at 3.53 Å", "Pt1": "4 Sn at 2.64 Å, 4 Rh at 3.12 Å and 4 Ca at 3.53 Å", "Pt2": "5 Sn (1 at 2.61 and 4 at 2.69 Å) and 4 Ca at 3.39 Å", "Sn1 and Sn2": "4 Pt at 2.69 Å, 4 Sn at 3.12 Å and 4 Ca at 3.60 Å [distorted cuboctahedron]", "Sn3": "3 Pt (1 at 2.61 and 2 at 2.64 Å), 2 Rh at 2.64 Å and 4 Ca at 3.38 Å"}, "lowest_mixture_of_other_formulas": [{"formula": "CaPtSn", "space_group": "Pnma", "share_of_atoms": 0.6, "formation_energy_eV_per_atom": -1.0, "structure_is_from": "the Materials Project"}, {"formula": "RhPtSn2", "space_group": "P-3m1", "share_of_atoms": 0.4, "formation_energy_eV_per_atom": -0.565, "structure_is_by_analogy": true}], "energy_above_that_mixture_meV_per_atom": 55}, "repeats": [{"of": "relaxation and ground state", "report": ["VASP relaxed Ca₂RhPt₃Sn₄ again in r²SCAN, from our DFT code's structure but with its own starting spins, with VASP's own PAW files and energies of the elements. Our DFT code's values are in brackets.", "It has space group P-4m2, with a = 4.405 Å (4.416 Å), c = 11.252 Å (11.196 Å), and no atom shifted by more than 0.007 Å within the cell.", "Formation energy: −0.771 eV per atom (−0.771).", "Volume: 21.83 Å³ per atom (21.84).", "Gap: 0.00 eV (0.00)."], "run_times": {"this_calculation": ["The learned potential PET-OMat, finite-difference Hessian to precondition DFT's relaxation, 5 runs: from 8 s (20 atoms) to 11 s (10 atoms) on 4 vCPUs, summing to 48 s."]}}], "notes_on_the_results": {"notes": ["No lower state came from starting with parallel or opposed spins. The first, coarse run had moments, which died in the relaxation."]}, "run_times": {"relaxation_and_ground_state": ["The learned potential PET-MAD, first guess at the structure, which DFT may not use (10 atoms): 12 s on 4 vCPUs (AMD EPYC).", "Our DFT code, r²SCAN single point, 8 runs: from 11 s (10 atoms, 144 k-points, light settings) to 56 s (20 atoms, 72 k-points, spin-polarised, light settings) on 4 vCPUs (AMD EPYC), summing to 3.7 min.", "Our DFT code, r²SCAN single point (20 atoms, 72 k-points, spin-polarised, light settings): 23 s on 16 vCPUs (AMD EPYC).", "Our DFT code, r²SCAN relaxation, 3 runs (10 atoms): from 23 s (384 k-points, 5 steps) to 60 s (196 k-points, spin-polarised, 8 steps) on 16 vCPUs (AMD EPYC), summing to 1.9 min.", "Our DFT code, r²SCAN single point with band energies (10 atoms, 196 k-points, bands at 121 k-points): 16 s on 16 vCPUs (AMD EPYC).", "Our DFT code, r²SCAN single point with density of states (10 atoms, 147 k-points, 1,176-point k-mesh for the density of states): 14 s on 16 vCPUs (AMD EPYC).", "Our DFT code, r²SCAN+SOC single point with density of states (10 atoms, 147 k-points, 1,176-point k-mesh for the density of states): 55 s on 16 vCPUs (AMD EPYC).", "Together these used 75 vCPU-minutes."]}}